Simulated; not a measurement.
{"formula": "ZnGeAs2", "space_group": "I-42d", "property": "Seebeck coefficient against doping and temperature", "of": {"carriers": "electrons"}, "method": {"name": "Boltzmann equation at a constant relaxation time, on HSE06's bands with spin–orbit coupling, as our own script fitted them to its levels and r²SCAN's", "program": "The DFT code and BoltzTraP2 26.3.1", "known_error": "In our tests on 16 doped crystals with gaps under 1 eV in r²SCAN, it missed 66 measured coefficients by 20 μV/K in the median, and nine in ten by under 70."}, "notes": ["BoltzTraP2 interpolated the bands from 182 k-points that symmetry leaves distinct, and misses further points near the edges by about 2 meV.", "Each mass is that of one parabolic band with as many electrons and the same conductivity or Seebeck coefficient.", "The values without an axis are for grains of all orientations side by side.", "While one sign of carrier conducts, the coefficient depends on how the relaxation time changes with energy, and not on its length. The second set of values has scattering in proportion to the density of states, which in doped crystals missed measurements by more, nearly always falling short, and sometimes had the wrong sign.", "Doping only moves the Fermi level in the static crystal's bands, which is crude at 10²¹ per cm³. Phonon drag and polarons are left out, and whether the crystal can be so doped or so heated isn't calculated."], "caution": "Some of these results are doubtful; see the notes after them.", "values": {"net_doping_per_cm3": [1e+18, 1e+19, 1e+20, 1e+21], "seebeck_coefficient_microvolt_per_K": {"300 K": [-152, -77, -84, null], "600 K": [-296, -192, -147, null], "900 K": [-462, -305, -199, null]}, "seebeck_coefficient_with_scattering_by_density_of_states_microvolt_per_K": {"300 K": [-101, 17, 0, null], "600 K": [-184, -31, 41, null], "900 K": [-276, -99, 21, null]}, "seebeck_coefficient_by_axis_microvolt_per_K": {"a": {"300 K": [-152, -78, -83, null], "600 K": [-297, -193, -147, null], "900 K": [-464, -306, -200, null]}, "c": {"300 K": [-151, -76, -84, null], "600 K": [-293, -189, -147, null], "900 K": [-459, -302, -199, null]}}, "conductivity_over_relaxation_time_1e18_per_ohm_m_s": {"300 K": [0.41, 2.8, 15, null], "600 K": [0.31, 2.3, 15, null], "900 K": [0.2, 1.8, 14, null]}, "conductivity_over_relaxation_time_by_axis_1e18_per_ohm_m_s": {"a": {"300 K": [0.4, 2.8, 15, null], "600 K": [0.3, 2.3, 15, null], "900 K": [0.2, 1.8, 13, null]}, "c": {"300 K": [0.42, 2.9, 15, null], "600 K": [0.32, 2.4, 15, null], "900 K": [0.21, 1.8, 14, null]}}, "undoped_seebeck_coefficient_microvolt_per_K": {"600 K": -550, "900 K": -349}, "undoped_seebeck_coefficient_with_scattering_by_density_of_states_microvolt_per_K": {"600 K": -804, "900 K": -535}, "undoped_seebeck_coefficient_by_axis_microvolt_per_K": {"a": {"600 K": -555, "900 K": -352}, "c": {"600 K": -543, "900 K": -342}}, "undoped_conductivity_over_relaxation_time_1e18_per_ohm_m_s": {"600 K": 0.00021, "900 K": 0.0099}, "undoped_conductivity_over_relaxation_time_by_axis_1e18_per_ohm_m_s": {"a": {"600 K": 0.00021, "900 K": 0.0098}, "c": {"600 K": 0.00022, "900 K": 0.01}}, "undoped_carriers_of_each_sign_per_cm3": {"600 K": 530000000000000.0, "900 K": 3.6e+16}, "fermi_level_above_the_conduction_band_bottom_eV": {"300 K": [0.05, 0.2, 0.35, null], "600 K": [-0.01, 0.14, 0.32, null], "900 K": [-0.13, 0.06, 0.27, null]}, "conductivity_mass_in_electron_masses": {"300 K": [0.069, 0.1, 0.18, null], "600 K": [0.091, 0.12, 0.19, null], "900 K": [0.14, 0.16, 0.21, null]}, "seebeck_mass_in_electron_masses": {"300 K": [0.062, 0.12, 0.63, null], "600 K": [0.11, 0.21, 0.64, null], "900 K": [0.26, 0.35, 0.69, null]}, "highest_power_factor_over_relaxation_time_1e10_W_per_m_K2_s": {"300 K": 11, "600 K": 40, "900 K": 78}, "doping_at_that_power_factor_per_cm3": {"300 K": 2e+20, "600 K": 5e+20, "900 K": 6e+20}, "seebeck_coefficient_at_that_power_factor_microvolt_per_K": {"300 K": -68, "600 K": -84, "900 K": -113}, "with_a_coefficient_of_at_least_100_microvolt_per_K": {"highest_power_factor_over_relaxation_time_1e10_W_per_m_K2_s": {"300 K": 7.3, "600 K": 39}, "doping_at_that_power_factor_per_cm3": {"300 K": 4e+19, "600 K": 3e+20}, "seebeck_coefficient_at_that_power_factor_microvolt_per_K": {"300 K": -100, "600 K": -101}}, "gap_of_these_bands_eV": 0.96}, "structure": {"cell": {"a": 5.672, "c": 11.203}, "sites": [["Zn", "4a", 0, 0, 0], ["Ge", "4b", 0, 0, 0.5], ["As", "8d", 0.2509, 0.25, 0.125]], "relaxed_in": "r²SCAN", "starting_structure": "a measured one from the Crystallography Open Database"}, "ground_state": {"method": "r²SCAN", "program": "dft", "energy_above_hull_meV_per_atom": 0, "magnetic_order": "none"}, "notes_on_the_results": {"notes": ["The bands are r²SCAN's, corrected by a fit to HSE06's own levels at 36 k-points. Near the edges the fit misses a point that is left out of it by about 5 meV, on average.", "The bands have a gap of 0.96 eV, against a gap of 0.53 eV in r²SCAN with spin–orbit coupling. HSE06 was made self-consistent on a thin k-mesh, which can widen a narrow gap by about 0.05 eV.", "Within 0.3 eV of their bottom, the conduction bands have minima at Γ (one valley), at the zone-boundary point k = (0.5, 0.5, 0) (2 valleys, 0.25 eV higher) and at the zone-boundary point k = (0.5, 0.5, 0) (2 valleys, 0.28 eV higher). Here k is in the reciprocal axes of the conventional cell. Valleys with a barrier of under 15 meV between them count as one.", "The undoped values hang on the gap, and the coefficient above all on the assumption that electrons and holes have the same relaxation time. At 600 and 900 K they hold only for a perfect crystal, since a real one's defects can outnumber so few carriers. At 600 K the coefficient can be tens of μV/K off, since the sums count no state over 18 kT from the Fermi level. At 300 K the gap is too wide for the sums to give them.", "A null Seebeck coefficient at one doping is where the Fermi level would lie over 0.5 eV beyond the gap, which wasn't calculated.", "The highest power factor is sought among the dopings of 10¹⁷ to 10²¹ per cm³ that give the coefficient the carriers' own sign, and leave the Fermi level within 0.5 eV of the gap. At 600 and 900 K it is still rising at one of those limits. At 300 and 600 K its coefficient is under 100 μV/K in size, so the carriers' own conduction of heat would leave a poor thermoelectric.", "The remaining notes are on the crystal's structure and ground state.", "Only estimates put some other structures of this formula higher, so one may still be lower. They rest partly on a stored DFT result in the DFT code's r²SCAN+rVV10, shifted by a fit to the scale of the DFT code's r²SCAN, and partly on a structure that a learned potential relaxed, and DFT didn't.", "At its size, the gap in r²SCAN is typically 20 to 40% too narrow, by our tests, and can be under half the real one."]}, "run_times": {"this_property": ["r²SCAN+SOC single point with band energies, 4 runs (8 atoms, 5×5×5 k-mesh): from 21 s (bands at 16 k-points) to 52 s (bands at 27 k-points) on 16 vCPUs, summing to 2.5 min.", "r²SCAN+SOC single point with band energies, 3 runs (8 atoms, 5×5×5 k-mesh): from 37 s (bands at 6 k-points) to 58 s (bands at 4 k-points) on 4 vCPUs (AMD EPYC), summing to 2.2 min.", "Gaussian-process model of a hybrid's correction to the bands, 3 runs: 1 s each on 4 vCPUs (AMD EPYC), summing to 3 s.", "HSE06+SOC single point with band energies, 2 runs (8 atoms, 3×3×3 k-mesh, light settings): 3.6 min (bands at 12 k-points) and 5.8 min (bands at 18 k-points) on 16 vCPUs (AMD EPYC).", "BoltzTraP2, band interpolation and Boltzmann transport (8 atoms, 14 bands, 182 irreducible k-points): 9 s on 4 vCPUs (AMD EPYC).", "BoltzTraP2, band interpolation and search for valleys (8 atoms, 14 bands, 182 irreducible k-points): 10 s on 4 vCPUs (AMD EPYC).", "Together these used 3.3 vCPU-hours."]}}